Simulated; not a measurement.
{"formula": "KI", "space_group": "Pm-3m", "property": "relaxed structure and formation energy", "method": {"name": "r²SCAN+rVV10", "program": "our DFT code", "known_error": "On compounds with a large volume per atom in our tests, it missed measured formation enthalpies by 0.06 eV per atom and volumes by 1.7% on average. Its competing phases and elements may have used one too. Put on one zero, their energies agreed within 0.13 meV per atom in nine of ten, but about one magnetic run in fifty ended in another state."}, "notes": ["A learned potential took the relaxation's first steps, and DFT finished it. No distortion of lower symmetry was looked for, except any that an order of spins or orbitals brings, so the crystal may be unstable against one.", "The values with spin–orbit coupling rest on a further run, with no atom moved. All the others leave it out. In our tests on six compounds, our DFT code and VASP differed by 0.01 eV per atom on average in the coupling's effect on the formation energy.", "The hull is built from a list of measured and predicted phases of these elements, in the same method. Most of those were relaxed by a learned potential and then loosely by DFT, which in a few left the potential's cell as it was.", "The formation energy is relative to bcc K and solid I₂.", "A real form can lie above another if it is made at high pressure or temperature. DFT can also misrank two forms, as r²SCAN puts rutile above anatase, and hcp Co above bcc.", "The gap of a halide in r²SCAN+rVV10 is typically 25 to 35% too narrow, by our tests."], "values": {"formation_energy_eV_per_atom": -1.653, "energy_above_hull_meV_per_atom": 41, "cohesive_energy_eV_per_atom": 2.84, "band_gap_eV": 4.07, "gap_is_direct": false, "least_direct_gap_eV": 4.34, "density_g_per_cm3": 3.62, "volume_Å3_per_atom": 38.07, "magnetic_order": "none", "formation_energy_with_spin_orbit_eV_per_atom": -1.638, "band_gap_with_spin_orbit_eV": 4.01, "least_direct_gap_with_spin_orbit_eV": 4.15, "dimensions_of_bonding": 3, "is_polar": false, "nearest_neighbours_Å": {"K–I": 3.67}, "neighbours": {"K": "8 I at 3.67 Å [KI₈ cube]", "I": "8 K at 3.67 Å"}, "lowest_mixture_of_other_formulas": [{"formula": "K6I5", "space_group": "C2/m", "share_of_atoms": 0.786, "formation_energy_eV_per_atom": -1.5, "structure_is_from": "Alexandria"}, {"formula": "KI2", "space_group": "C2/m", "share_of_atoms": 0.214, "formation_energy_eV_per_atom": -1.115, "structure_is_by_analogy": true}], "energy_above_that_mixture_meV_per_atom": -236}, "measured": ["Measured on KI (phase not stated): band gap 6.31 eV (10 K).", "Measured on KI (rock salt, Fm-3m): band gap 6.34 eV (mostly low-temperature values).", "Measured on KI (Fm-3m): band gap 6.32 eV (from Wannier series limit, n=1 and 2 lines, optical exciton series).", "Measured on KI (Fm-3m): band gap 6.17 eV.", "Measured on KI (B1 (NaCl-type), Fm-3m): band gap 6.2 eV.", "Measured on KI (Fm-3m): cohesive energy 2.7 eV per atom.", "Measured on KI (Fm-3m): cohesive energy 527 kJ/mol (heats of formation).", "Measured on KI (cubic, Fm-3m): density 3.13 g/cm³ (specific gravity).", "Measured on KI (NaCl type, Fm-3m): density 3.12 g/cm³.", "Measured on KI (B1, Fm-3m): density 3.13 g/cm³.", "Measured on KI (Fm-3m): formation enthalpy -327.9 kJ/mol (compiled standard enthalpy).", "Measured on KI (Fm-3m): formation enthalpy -327.9 kJ/mol (298 K).", "Measured on KI (Fm-3m): formation enthalpy -330 kJ/mol (298 K, thermochemical table).", "Measured on KI (Fm-3m): volume 43.78 Å³/atom (diffraction).", "Measured on KI (Fm-3m): volume 44.09 Å³/atom (diffraction)."], "structure": {"cell": {"a": 4.238}, "sites": [["K", "1a", 0, 0, 0], ["I", "1b", 0.5, 0.5, 0.5]], "relaxed_in": "r²SCAN+rVV10", "before_relaxation": {"source": "a calculated one from the Materials Project", "space_group": "Pm-3m", "cell": {"a": 4.291}, "sites": [["K", "1a", 0, 0, 0], ["I", "1b", 0.5, 0.5, 0.5]]}}, "notes_on_the_results": {"notes": ["The crystal lies 41 meV per atom above another structure of this formula, a measured one (COD 9008654) in space group Fm-3m. That structure has a formation energy of −1.693 eV per atom and 43.8 Å³ per atom, and is listed with 2 atoms in its primitive cell. On its own mesh of k-points, that structure's gap is 4.5 eV in r²SCAN+rVV10.", "The relaxed crystal is itself among the listed phases, one from the Materials Project, and the Materials Project or the COD lists a sample in its space group.", "No moments survive from a start with parallel spins.", "The band gap is indirect, from M to Γ. The least direct gap lies at M."]}, "run_times": {"relaxation_and_ground_state": ["Our DFT code, r²SCAN+rVV10 single point, 2 runs (2 atoms): 4 s (108 k-points, spin-polarised) and 4 s (5×5×5 k-mesh) on 4 vCPUs (AMD EPYC).", "Our DFT code, r²SCAN+rVV10 relaxation, 2 runs (2 atoms): 6 s (108 k-points, 5 steps) and 6 s (500 k-points, 2 steps) on 4 vCPUs (AMD EPYC).", "Our DFT code, r²SCAN+rVV10 single point with band energies, 3 runs (2 atoms, 108 k-points): from 4 s (bands at 18 k-points) to 5 s (bands at 7 k-points) on 4 vCPUs (AMD EPYC), summing to 14 s.", "Our DFT code, r²SCAN+rVV10+SOC single point with band energies (2 atoms, 5×5×5 k-mesh, bands at 9 k-points): 6 s on 4 vCPUs (AMD EPYC).", "Together these used 2.7 vCPU-minutes."]}}